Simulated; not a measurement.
{"formula": "ScAg2", "space_group": "I4/mmm", "property": "phonon spectrum", "method": {"name": "harmonic phonons by finite displacements in r²SCAN", "program": "The DFT code for the forces and phonopy 4.13 for the interpolation, with our own scripts for the force constants and sums", "known_error": "In our tests on crystals that r²SCAN makes metals without moments, the entropy at 298 K was typically 2% from the measured one and at worst 13% too low (13 crystals), the highest optical frequency at Γ, without any longitudinal shift, typically 4% and at worst 14% (14), and the zone's boundary wasn't tested."}, "notes": ["The force constants are from frozen waves at 13 distinct wavevectors, on a superlattice that is at least 14 Å across.", "The electrons are smeared by 0.15 eV, which weakens any anomaly that comes from the Fermi surface.", "The sums over the modes are given whether or not the crystal survives to each temperature, and leave out anharmonicity, thermal expansion and the electrons' part.", "The k-points can move a metal's low modes far: in our tests a denser mesh raised one by half in one metal, and made a large imaginary one real in another.", "An instability that the Fermi surface causes between the calculated wavevectors could be missed, as could a weak one to a uniform strain.", "The Debye temperature is that of a Debye spectrum with the same mean frequency, and can lie far from the usual one, which rests on the sound waves.", "The dispersion's lines are in the reciprocal axes of the conventional cell, and run from Γ up to the wave that doubles the primitive cell. A point with * is interpolated, which is least sure for the lowest branches, and can make a real mode imaginary.", "Wavevectors q are in the reciprocal axes of the conventional cell."], "structure": {"cell": {"a": 3.535, "c": 8.911}, "sites": [["Sc", "2a", 0, 0, 0], ["Ag", "4e", 0, 0, 0.3331]], "relaxed_in": "r²SCAN", "starting_structure": "a calculated one from the Materials Project"}, "values": {"has_imaginary_modes": false, "highest_frequency_cm-1": 247, "optical_frequencies_at_gamma_cm-1": [124, 124, 144, 194, 194, 213], "frequencies_at_zone_boundary_cm-1": {"q = (1/2, 1/2, 0)": [32, 73, 96, 108, 123, 130, 199, 226, 234], "q = (1/2, 0, 1/2)": [80, 85, 104, 105, 111, 128, 175, 214, 245], "q = (0, 0, 1)": [86, 86, 94, 94, 121, 122, 193, 193, 215]}, "dispersion_cm-1": {"(ζ, 0, 0)": {"ζ = 0": [0, 0, 0, 124, 124, 144, 194, 194, 213], "ζ = 1/4*": [58, 70, 77, 112, 119, 131, 186, 212, 223], "ζ = 1/2": [79, 90, 104, 104, 105, 132, 175, 211, 247], "ζ = 3/4*": [71, 85, 92, 99, 122, 136, 185, 210, 218], "ζ = 1": [86, 86, 94, 94, 121, 122, 193, 193, 215]}, "(ζ, ζ, 0)": {"ζ = 0": [0, 0, 0, 124, 124, 144, 194, 194, 213], "ζ = 1/8*": [19, 41, 75, 114, 126, 135, 199, 203, 212], "ζ = 1/4": [31, 73, 93, 100, 127, 135, 209, 211, 218], "ζ = 3/8*": [32, 76, 91, 99, 125, 138, 202, 222, 229], "ζ = 1/2": [32, 73, 96, 108, 123, 130, 199, 226, 234]}, "(0, 0, ζ)": {"ζ = 0": [0, 0, 0, 124, 124, 144, 194, 194, 213], "ζ = 1/4*": [24, 24, 43, 122, 122, 142, 194, 194, 214], "ζ = 1/2": [48, 48, 80, 116, 116, 136, 194, 194, 216], "ζ = 3/4*": [70, 70, 106, 106, 107, 129, 193, 193, 216], "ζ = 1": [86, 86, 94, 94, 121, 122, 193, 193, 215]}}, "density_of_states": {"bin_width_cm-1": 20, "percent_of_modes": [0, 1, 4, 11, 16, 19, 15, 0, 1, 7, 17, 8, 1]}, "mean_frequency_cm-1": 136, "mean_frequency_by_element_cm-1": {"Sc": 198, "Ag": 104}, "debye_temperature_of_the_mean_frequency_K": 260, "widest_gap_cm-1": 31, "branch_groups": [{"branches": 6, "range_cm-1": [0, 144], "kinetic_energy_percent": {"Ag": 95}}, {"branches": 3, "range_cm-1": [175, 247], "kinetic_energy_percent": {"Sc": 89, "Ag": 11}}], "zero_point_energy_meV_per_atom": 25.2, "vibrational_free_energy_meV_per_atom": {"50 K": 24, "100 K": 19, "200 K": -4, "298 K": -39, "600 K": -189, "1000 K": -448}, "vibrational_entropy_J_per_K_mol_atoms": {"50 K": 5.0, "100 K": 14.7, "200 K": 29.2, "298 K": 38.5, "600 K": 55.6, "1000 K": 68.2}, "isochoric_heat_capacity_J_per_K_mol_atoms": {"50 K": 9.8, "100 K": 18.1, "200 K": 22.8, "298 K": 23.9, "600 K": 24.7, "1000 K": 24.9}, "isochoric_specific_heat_at_298_K_J_per_g_K": 0.275, "mean_on_site_force_constant_N_per_m": {"Sc": 109, "Ag": 77}, "rms_displacement_along_one_axis_at_298_K_Å": {"Sc": 0.086, "Ag": 0.098}, "rms_displacement_along_one_axis_at_0_K_Å": {"Sc": 0.046, "Ag": 0.041}, "rms_displacement_by_axis_at_298_K_Å": {"Sc": {"c": 0.083, "perpendicular to c": 0.087}, "Ag": {"c": 0.085, "perpendicular to c": 0.104}}}, "ground_state": {"method": "r²SCAN", "program": "dft", "energy_above_hull_meV_per_atom": 0, "magnetic_order": "none"}, "notes_on_the_results": {"notes": ["The zone's boundary is listed only where a wave doubles the cell. The softest mode there has 92% of its kinetic energy on Ag, and moves the atoms mostly perpendicular to c. Ag moves furthest."]}, "run_times": {"this_property": ["r²SCAN single point (3 atoms, 16×16×16 k-mesh): 25 s on 4 vCPUs (Intel Xeon).", "r²SCAN single point, 36 runs: from 38 s (3 atoms, 16×16×16 k-mesh) to 4.6 min (12 atoms, 1,024 k-points) on 16 vCPUs (Intel Xeon), summing to 86 min.", "phonopy, phonon spectrum and thermal properties from given force constants (3 atoms): 2 s on 4 vCPUs (Intel Xeon).", "phonopy, phonon density of states from given force constants (3 atoms): 2 s on 4 vCPUs (Intel Xeon).", "phonopy, phonon dispersion from given force constants (3 atoms): 2 s on 4 vCPUs (Intel Xeon).", "Together these used 23 vCPU-hours."]}}